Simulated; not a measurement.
{"molecule": "Ru(cod)(CO)2", "what": "The cross section and rate for the ionisation of dicarbonyl(1,5-cyclooctadiene)ruthenium by electrons, with its polarisability, in the gas", "formula": "C10H12O2Ru", "ligands": {"cod": "1,5-cyclooctadiene", "CO": "carbonyl"}, "about": "Each species is calculated as one molecule in vacuum, in its lowest form found. Molecules are chosen to fill series, and some have never been made.", "series": ["The ions of Ru(CO)2L (L neutral), in the gas", "The ions of Ru(cod)(CO)ₙ, in the gas"], "method": {"structure": "The lowest form found of the neutral, a singlet, from starts that the learned potential OrbMol-v2 proposed. It was relaxed in ωB97X-D3(BJ), in PySCF.", "cross_section": "The binary-encounter-Bethe (BEB) model of Kim and Rudd (Phys. Rev. A 50, 3954), a formula with no fitted constant, on the binding and kinetic energies of Hartree–Fock orbitals from PySCF 2.15.1. Those are in def2-TZVP. The level with the largest share (93%) of the orbital that ωB97X-D3(BJ)'s ion lacks is moved to ωB97M-V's vertical ionisation energy, as is any that lies above that, and the others keep Hartree–Fock's energies, which are often too deep. The rates depend strongly on those levels, so they're rougher than the peak. It's the total over all the ions that a collision gives, but leaves out excitation followed by autoionisation. Orbitals of like energies are listed together. Atoms beyond Ne have that basis uncontracted, and SBKJC core potentials, after Huo and Kim (Chem. Phys. Lett. 319, 576). Ionisation from those cores is left out.", "on_G₀W₀'s_levels": "The same sum, on ωB97X-D3(BJ)'s orbitals in that basis, with their binding energies from PySCF's G₀W₀ (density-fitted, by analytic continuation), and with no level moved. Each estimates a band of the photoelectron spectrum, without spin–orbit coupling, though beyond about 20 eV a real band often breaks up into satellites. Levels that DFT puts deeper than 40 eV only keep DFT's energies, and are marked so. A level's make-up is Löwdin's, in the free atoms' orbitals.", "dipole_and_polarisability": "ωB97M-V without its VV10 term, in PySCF, with all electrons in x2c-TZVPPall and diffuse functions. The polarisability is the electronic part alone, from the dipole in small static fields."}, "checks_against_measurements": ["On 1 measured peak cross section of a transition metal's compound, BEB on Hartree–Fock's levels is off by 0.30 Å² (2.0%), but that is too few to judge. BEB on G₀W₀'s levels is off by 9.7%.", "The rates, and the cross sections away from the peak, aren't checked.", "On 23 measured first photoelectron bands of transition metals' compounds (mostly closed shells), G₀W₀ is off by a mean of 0.25 eV (2.6%) and at most 0.7 eV, which passes the limit of 5% that was set beforehand. Their deeper levels aren't checked.", "On 16 measured polarisabilities (of hydrides, halides, three metallocenes and OsO4), ωB97M-V is off by a mean of 0.31 Å³ (3.6%), which passes the limit of 6% that was set beforehand, as do its trends. It had no case like this one, so this counts as unchecked."], "vertical_ionisation_energy_eV": {"ωB97M-V": 7.29, "PBE0-D3(BJ)": 7.4, "r²SCAN-D4": 7.52, "B2GP-PLYP-D3(BJ)": 7.79}, "Hartree–Fock_orbitals_[binding_eV,kinetic_eV,electrons]": [[8.1, 48.8, 2], [8.7, 54.9, 2, "moved to the ionisation energy"], [9.8, 59.8, 2], [10.2, 55.6, 2], [10.3, 45.9, 2], [10.7, 34.3, 2], [12.4, 35.0, 2], [12.9, 34.8, 2], [13.4, 34.7, 2], [13.7, 31.1, 2], [14.2, 33.4, 4], [15.5, 36.4, 2], [15.9, 29.2, 2], [16.2, 30.7, 2], [16.5, 42.3, 2], [16.6, 51.6, 4], [16.9, 48.2, 4], [17.3, 36.4, 4], [17.6, 44.5, 2], [18.6, 28.6, 2], [19.4, 29.5, 2], [20.7, 35.2, 2], [21.4, 67.8, 4], [22.3, 36.5, 2], [24.9, 37.1, 2], [25.8, 38.1, 2], [28.6, 37.9, 4], [30.8, 35.9, 2], [40.3, 77.2, 4], [59.0, 59.4, 6], [86.3, 37.1, 2], [306.4, 436.0, 20], [561.3, 794.4, 4]], "BEB_cross_section_Å²": {"8 eV": 0.132, "10 eV": 0.848, "12 eV": 2.18, "15 eV": 4.75, "20 eV": 10.3, "30 eV": 19.5, "50 eV": 27.5, "70 eV": 29.6, "100 eV": 29.3, "200 eV": 23.8, "500 eV": 14.2, "1000 eV": 8.7}, "its_peak": {"eV": 79, "Å²": 29.8}, "BEB_rate_coefficient_for_Maxwellian_electrons_m³_per_s": {"kT = 2 eV": {"value": 1.2e-15, "with_the_methods'_highest_and_lowest_ionisation_energies": [1.1e-15, 1.2e-15]}, "kT = 3 eV": {"value": 7.5e-15, "with_the_methods'_highest_and_lowest_ionisation_energies": [6.9e-15, 7.5e-15]}, "kT = 5 eV": {"value": 4.1e-14, "with_the_methods'_highest_and_lowest_ionisation_energies": [4e-14, 4.1e-14]}, "kT = 10 eV": {"value": 2e-13, "with_the_methods'_highest_and_lowest_ionisation_energies": [2e-13, 2e-13]}}, "on_G₀W₀'s_levels": {"G₀W₀_levels_[binding_eV,kinetic_eV,electrons,make-up]": [[7.4, 57.4, 2, "71% Ru 4d"], [7.5, 50.7, 2, "49% Ru 4d, 34% C 2p"], [8.2, 60.5, 2, "78% Ru 4d"], [8.7, 60.4, 2, "72% Ru 4d"], [9.6, 40.1, 2, "67% C 2p"], [10.2, 35.9, 2, "76% C 2p"], [11.4, 36.0, 2, "70% C 2p, 26% H 1s"], [11.8, 35.8, 2, "68% C 2p, 27% H 1s"], [12.3, 35.8, 2, "69% C 2p, 23% H 1s"], [12.9, 33.6, 6, "67% C 2p, 27% H 1s"], [14.0, 39.4, 2, "76% C 2p"], [14.5, 34.3, 2, "62% C 2p"], [14.7, 50.7, 4, "51% O 2p, 33% C 2p"], [14.8, 38.9, 4, "52% C 2p, 22% O 2p"], [15.0, 46.2, 2, "43% C 2p, 35% O 2p"], [15.2, 49.1, 4, "45% O 2p, 36% C 2p"], [15.6, 37.5, 2, "53% C 2p"], [15.7, 31.9, 2, "61% C 2p, 21% H 1s"], [16.7, 30.4, 2, "52% C 2p, 28% H 1s"], [17.4, 30.0, 2, "55% C 2p, 24% H 1s"], [18.0, 64.9, 2, "43% O 2p, 22% C 2s"], [18.3, 50.9, 4, "27% C 2p, 26% C 2s"], [19.7, 37.4, 2, "42% C 2p, 31% C 2s"], [21.7, 38.1, 2, "45% C 2s, 32% C 2p"], [22.3, 38.9, 2, "45% C 2s, 34% C 2p"], [24.5, 38.8, 4, "63% C 2s"], [26.2, 36.3, 2, "68% C 2s"], [33.8, 78.3, 4, "58% O 2s"], [52.4, 59.9, 6, "98% Ru 4p", "DFT's"], [75.8, 37.4, 2, "94% Ru 4s", "DFT's"], [280.4, 435.5, 20, "99% C 1s", "DFT's"], [524.5, 793.7, 4, "100% O 1s", "DFT's"]], "BEB_cross_section_Å²": {"8 eV": 0.188, "10 eV": 1.41, "12 eV": 3.15, "15 eV": 6.62, "20 eV": 13.9, "30 eV": 24.5, "50 eV": 33.0, "70 eV": 34.9, "100 eV": 34.1, "200 eV": 27.3, "500 eV": 16.2, "1000 eV": 9.85}, "its_peak": {"eV": 74, "Å²": 35.0}, "BEB_rate_coefficient_for_Maxwellian_electrons_m³_per_s": {"kT = 2 eV": 1.8e-15, "kT = 3 eV": 1.1e-14, "kT = 5 eV": 5.6e-14, "kT = 10 eV": 2.6e-13}, "agreement": "Its first level, at 7.42 eV, is 1% above ωB97M-V's vertical ionisation energy without its spin–orbit shift. Its peak is 17% above that on Hartree–Fock's levels, and its rate at kT = 3 eV is 41% above theirs."}, "in_ωB97M-V": {"dipole_moment_D": 3.46, "mean_polarisability_Å³": 23.7}, "atoms_in_ωB97X-D3(BJ)_Å": "Ru 0.000 0.000 0.000; C 2.651 1.448 0.174; C 2.642 0.842 1.589; C 1.541 -0.179 1.781; C 0.283 0.104 2.257; C -0.227 1.462 2.691; C 0.148 2.600 1.726; C 0.132 2.150 0.268; C 1.273 1.643 -0.426; H 3.201 2.408 0.182; H 3.209 0.777 -0.498; H 2.541 1.629 2.349; H 3.610 0.355 1.780; H 1.842 -1.230 1.743; H -0.334 -0.757 2.552; H 0.121 1.675 3.720; H -1.325 1.396 2.751; H -0.576 3.419 1.859; H 1.126 3.033 1.989; H -0.600 2.678 -0.356; H 1.321 1.851 -1.501; C -0.712 0.184 -1.722; O -1.131 0.341 -2.778; C 0.558 -1.776 -0.395; O 1.025 -2.789 -0.677", "run_times": ["ωB97X-D3(BJ) relaxations of a neutral species, with its vibrations, and its single points in four functionals and with spin–orbit coupling, and its ions at that structure, its Hartree–Fock orbitals and its dipole in small fields, in PySCF (25 atoms): 2,350 s on 16 vCPUs (AMD EPYC).", "ωB97X-D3(BJ) single points of a neutral and its cation, with the neutral's Hartree–Fock orbitals and G0W0 levels, in PySCF (25 atoms): 402 s on 16 vCPUs (Intel Xeon)."]}